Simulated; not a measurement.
{"formula": "Nb3Si0.5Ga1.5", "space_group": "P4/mbm", "property": "random alloy", "of": {"alloy": "Nb3(Si1-xGax)2", "x": 0.75}, "method": {"name": "r²SCAN on a special quasirandom cell of 60 atoms, at 0 K and without the entropy of mixing", "program": "The DFT code, and icet 4.0 for the arrangement", "known_error": "We have no test on such alloys, and in our tests on eight alloys of two metals, the mixing energy missed the measured or fitted one by 17 meV per atom on average, and by 48 in Cu–Au."}, "notes": ["Neither end member was found to have moments, and the cell was calculated without spin.", "The distances are means over each shared site's 9 nearest atoms.", "The formation energy is relative to bcc Nb, α-Ga and diamond Si."], "values": {"mixing_energy_meV_per_atom": -20.6, "interaction_parameter_eV_per_shared_site": -0.275, "formation_energy_eV_per_atom": -0.534, "density_g_per_cm3": 7.99, "volume_Å3_per_atom": 16.51, "volume_above_vegards_law_percent": 0.0, "mean_nearest_neighbour_distances_Å": {"Nb–Si": 2.66, "Nb–Ga": 2.7, "Si–Si": 2.44, "Si–Ga": 2.44, "Ga–Ga": 2.45}}, "structure": {"cell": {"a": 6.856, "c": 3.513}, "sites": [["Nb", "2a", 0, 0, 0], ["Nb", "4h", 0.1745, 0.6745, 0.5], [{"Si": 0.25, "Ga": 0.75}, "4g", 0.374, 0.874, 0]], "relaxed_in": "r²SCAN", "starting_structure": "one between the relaxed Nb3Si2 and Nb3Ga2, both begun in the structure of Nb3Si2, which is a calculated one from the Materials Project"}, "ground_state": {"method": "r²SCAN", "program": "dft", "energy_above_hull_meV_per_atom": 0}, "notes_on_the_results": {"notes": ["Among measured and predicted phases the hull is of Nb3Ga2 (P4/mbm), Nb5GaSi2 (I4/mcm) and NbGa2 (Pnma), and lies 17 meV per atom below the end members in this structure, from which the mixing energy is taken. The alloy lies below that hull.", "The mixing energy takes the end members on the cell's own k-points, and would be −20.4 meV per atom with them on their usual meshes. In our tests on small cells of metals, the k-points left errors of up to 4 meV per atom in the mixing energy.", "The structure is the supercell's average, in Nb3Si2's symmetry, and the atoms lie up to 0.08 Å from its sites. A learned potential took the relaxation's first steps, and DFT finished it."]}, "run_times": {"this_property": ["r²SCAN single point, 9 runs: from 6 s (10 atoms, 192 k-points, light settings) to 21 s (20 atoms, 96 k-points, spin-polarised, light settings) on 4 vCPUs (AMD EPYC), summing to 1.9 min.", "r²SCAN single point, 2 runs (20 atoms, 96 k-points, spin-polarised, light settings): 9 to 11 s each on 16 vCPUs (AMD EPYC).", "r²SCAN relaxation (10 atoms, 224 k-points, 6 steps): 16 s on 4 vCPUs (AMD EPYC).", "r²SCAN single point with band energies (10 atoms, 256 k-points, bands at 158 k-points): 9 s on 16 vCPUs (AMD EPYC).", "The learned potential PET-MAD, first guess at the structure, which DFT may not use (10 atoms): 9 s on 4 vCPUs (AMD EPYC).", "r²SCAN single point, 5 runs (10 atoms): from 6 s (180 k-points, light settings) to 16 s (504 k-points) on 4 vCPUs (AMD EPYC), summing to 54 s.", "r²SCAN single point, 3 runs: from 20 s (10 atoms, 576 k-points) to 3.0 min (60 atoms, 96 k-points) on 16 vCPUs (AMD EPYC), summing to 3.8 min.", "r²SCAN relaxation (10 atoms, 216 k-points, 5 steps): 14 s on 4 vCPUs (AMD EPYC).", "r²SCAN relaxation, 2 runs: 11 s (10 atoms, 504 k-points, 3 steps) and 2.3 min (60 atoms, 45 k-points, 5 steps) on 16 vCPUs (AMD EPYC).", "r²SCAN single point with band energies (10 atoms, 252 k-points, bands at 148 k-points): 9 s on 16 vCPUs (AMD EPYC).", "The learned potential PET-MAD, relaxations of the shaken end members, with the choice of their supercell (60 atoms): 27 s on 4 vCPUs (Intel Xeon).", "icet and the learned potential PET-MAD, search for a special quasirandom structure, and its relaxation to start DFT from (60 atoms): 33 s on 4 vCPUs (Intel Xeon).", "Together these used 2.1 vCPU-hours.", "Its runs, timed or not, include those on its pure end members."]}}